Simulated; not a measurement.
{"formula": "BaY2Si3O10", "space_group": "P2_1/m", "property": "infrared spectrum", "method": {"name": "r²SCAN, from the harmonic vibrations at Γ and the Born charges", "program": "dft", "known_error": "In our tests of r²SCAN on 200 measured infrared and Raman lines of 41 crystals, half of the frequencies were within 1.6% and nine in ten within 7%, soft ones worst, but no intensity was compared with a measurement."}, "notes": ["By symmetry, the optical modes are 26Ag + 22Bg, seen in Raman spectra alone; and 21Au + 24Bu, seen in infrared spectra alone.", "Only a few kinds of bond are examined in naming a mode's motion, so it may also stretch others.", "The lines are at their harmonic, transverse frequencies. Stability away from Γ wasn't calculated. Intensities are areas, averaged over directions and for a mole of the formula as it's written. A relative one has the largest as 100, and is null where symmetry forbids the line. Brackets give the direction of the field that is absorbed. Only the main shares of the kinetic energy are given.", "The remaining notes are on the crystal's structure and ground state.", "The gap in r²SCAN is typically 20 to 30% too narrow, by our tests."], "structure": {"cell": {"a": 5.414, "b": 12.2, "c": 6.867, "beta": 106.5}, "sites": [["Ba", "2e", 0.2381, 0.25, 0.4827], ["Y", "4f", 0.1581, 0.599, 0.1842], ["Si", "2e", 0.418, 0.25, 0.0119], ["Si", "4f", 0.3045, 0.5615, 0.7135], ["O", "2e", 0.1249, 0.25, 0.8656], ["O", "2e", 0.6281, 0.25, 0.8858], ["O", "4f", 0.1032, 0.5506, 0.8514], ["O", "4f", 0.1637, 0.6229, 0.5033], ["O", "4f", 0.4326, 0.0547, 0.6903], ["O", "4f", 0.4523, 0.1428, 0.1613]], "relaxed_in": "r²SCAN", "starting_structure": "a measured one from the Crystallography Open Database"}, "values": {"infrared_active_lines": 45, "strongest_line_cm-1": 902, "its_intensity_km_per_mol": 1866, "total_intensity_km_per_mol": 12441, "highest_polar_longitudinal_frequency_cm-1": 1084, "lines": [{"frequency_cm-1": 63, "symmetry": "Au (∥ b)", "relative_intensity": 3, "raman_active": false, "kinetic_energy": "Y 35%, O 30%, Ba 24%"}, {"frequency_cm-1": 74, "symmetry": "Ag", "relative_intensity": null, "raman_active": true, "kinetic_energy": "Ba 70%"}, {"frequency_cm-1": 78, "symmetry": "Bg", "relative_intensity": null, "raman_active": true, "kinetic_energy": "Ba 62%, Y 25%"}, {"frequency_cm-1": 84, "symmetry": "Ag", "relative_intensity": null, "raman_active": true, "kinetic_energy": "Ba 76%, Y 16%"}, {"frequency_cm-1": 99, "symmetry": "Bu (⊥ b)", "relative_intensity": 4, "raman_active": false, "kinetic_energy": "Ba 72%"}, {"frequency_cm-1": 99, "symmetry": "Bg", "relative_intensity": null, "raman_active": true, "kinetic_energy": "O 46%, Y 32%, Ba 16%"}, {"frequency_cm-1": 102, "symmetry": "Au (∥ b)", "relative_intensity": 0, "raman_active": false, "kinetic_energy": "Ba 36%, Y 35%, O 21%"}, {"frequency_cm-1": 104, "symmetry": "Au (∥ b)", "relative_intensity": 0, "raman_active": false, "kinetic_energy": "O 42%, Y 35%"}, {"frequency_cm-1": 107, "symmetry": "Ag", "relative_intensity": null, "raman_active": true, "kinetic_energy": "O 42%, Y 35%"}, {"frequency_cm-1": 113, "symmetry": "Bu (⊥ b)", "relative_intensity": 5, "raman_active": false, "kinetic_energy": "Ba 70%"}, {"frequency_cm-1": 119, "symmetry": "Ag", "relative_intensity": null, "raman_active": true, "kinetic_energy": "Ba 37%, O 28%, Y 20%"}, {"frequency_cm-1": 121, "symmetry": "Au (∥ b)", "relative_intensity": 1, "raman_active": false, "kinetic_energy": "O 67%, Y 24%", "motion": "bends Si₃O₁₀ groups"}, {"frequency_cm-1": 126, "symmetry": "Bg", "relative_intensity": null, "raman_active": true, "kinetic_energy": "O 51%, Y 31%"}, {"frequency_cm-1": 135, "symmetry": "Bg", "relative_intensity": null, "raman_active": true, "kinetic_energy": "O 51%, Y 33%"}, {"frequency_cm-1": 151, "symmetry": "Ag", "relative_intensity": null, "raman_active": true, "kinetic_energy": "O 67%, Y 27%"}, {"frequency_cm-1": 153, "symmetry": "Bu (⊥ b)", "relative_intensity": 2, "raman_active": false, "kinetic_energy": "O 50%, Y 41%"}, {"frequency_cm-1": 153, "symmetry": "Bg", "relative_intensity": null, "raman_active": true, "kinetic_energy": "O 67%, Si 28%"}, {"frequency_cm-1": 165, "symmetry": "Bg", "relative_intensity": null, "raman_active": true, "kinetic_energy": "O 43%, Y 39%, Si 18%"}, {"frequency_cm-1": 166, "symmetry": "Bu (⊥ b)", "relative_intensity": 2, "raman_active": false, "kinetic_energy": "O 68%, Y 25%", "motion": "bends Si₃O₁₀ groups"}, {"frequency_cm-1": 175, "symmetry": "Ag", "relative_intensity": null, "raman_active": true, "kinetic_energy": "O 63%, Si 21%"}, {"frequency_cm-1": 183, "symmetry": "Bu (⊥ b)", "relative_intensity": 4, "raman_active": false, "kinetic_energy": "O 72%, Si 15%"}, {"frequency_cm-1": 184, "symmetry": "Bg", "relative_intensity": null, "raman_active": true, "kinetic_energy": "Y 60%, O 33%"}, {"frequency_cm-1": 189, "symmetry": "Au (∥ b)", "relative_intensity": 10, "raman_active": false, "kinetic_energy": "O 58%, Y 35%"}, {"frequency_cm-1": 208, "symmetry": "Ag", "relative_intensity": null, "raman_active": true, "kinetic_energy": "O 69%, Y 20%", "motion": "bends Si₃O₁₀ groups"}, {"frequency_cm-1": 209, "symmetry": "Au (∥ b)", "relative_intensity": 9, "raman_active": false, "kinetic_energy": "O 64%, Y 27%"}, {"frequency_cm-1": 215, "symmetry": "Ag", "relative_intensity": null, "raman_active": true, "kinetic_energy": "Y 49%, O 39%"}, {"frequency_cm-1": 221, "symmetry": "Bu (⊥ b)", "relative_intensity": 6, "raman_active": false, "kinetic_energy": "O 88%", "motion": "bends Si₃O₁₀ groups"}, {"frequency_cm-1": 228, "symmetry": "Ag", "relative_intensity": null, "raman_active": true, "kinetic_energy": "O 60%, Y 33%"}, {"frequency_cm-1": 235, "symmetry": "Bg", "relative_intensity": null, "raman_active": true, "kinetic_energy": "O 54%, Y 26%, Si 19%", "motion": "turns Si₃O₁₀ groups"}, {"frequency_cm-1": 238, "symmetry": "Bu (⊥ b)", "relative_intensity": 28, "raman_active": false, "kinetic_energy": "O 47%, Y 43%"}, {"frequency_cm-1": 241, "symmetry": "Au (∥ b)", "relative_intensity": 2, "raman_active": false, "kinetic_energy": "O 47%, Y 32%, Si 20%"}, {"frequency_cm-1": 242, "symmetry": "Ag", "relative_intensity": null, "raman_active": true, "kinetic_energy": "O 54%, Y 32%"}, {"frequency_cm-1": 273, "symmetry": "Au (∥ b)", "relative_intensity": 0, "raman_active": false, "kinetic_energy": "O 75%", "motion": "bends Si₃O₁₀ groups"}, {"frequency_cm-1": 276, "symmetry": "Bg", "relative_intensity": null, "raman_active": true, "kinetic_energy": "O 75%, Y 16%", "motion": "bends Si₃O₁₀ groups"}, {"frequency_cm-1": 280, "symmetry": "Bu (⊥ b)", "relative_intensity": 23, "raman_active": false, "kinetic_energy": "O 60%, Y 32%"}, {"frequency_cm-1": 280, "symmetry": "Ag", "relative_intensity": null, "raman_active": true, "kinetic_energy": "O 70%, Si 17%", "motion": "bends Si₃O₁₀ groups"}, {"frequency_cm-1": 295, "symmetry": "Bu (⊥ b)", "relative_intensity": 1, "raman_active": false, "kinetic_energy": "O 44%, Si 33%, Y 23%", "motion": "bends Si₃O₁₀ groups"}, {"frequency_cm-1": 302, "symmetry": "Au (∥ b)", "relative_intensity": 3, "raman_active": false, "kinetic_energy": "O 78%", "motion": "bends Si₃O₁₀ groups"}, {"frequency_cm-1": 313, "symmetry": "Bu (⊥ b)", "relative_intensity": 28, "raman_active": false, "kinetic_energy": "O 77%, Y 15%", "motion": "bends Si₃O₁₀ groups"}, {"frequency_cm-1": 319, "symmetry": "Bg", "relative_intensity": null, "raman_active": true, "kinetic_energy": "O 74%", "motion": "bends Si₃O₁₀ groups"}, {"frequency_cm-1": 336, "symmetry": "Ag", "relative_intensity": null, "raman_active": true, "kinetic_energy": "O 76%", "motion": "bends Si₃O₁₀ groups"}, {"frequency_cm-1": 344, "symmetry": "Au (∥ b)", "relative_intensity": 5, "raman_active": false, "kinetic_energy": "O 92%", "motion": "bends Si₃O₁₀ groups"}, {"frequency_cm-1": 346, "symmetry": "Bu (⊥ b)", "relative_intensity": 7, "raman_active": false, "kinetic_energy": "O 87%", "motion": "bends Si₃O₁₀ groups"}, {"frequency_cm-1": 349, "symmetry": "Bg", "relative_intensity": null, "raman_active": true, "kinetic_energy": "O 90%", "motion": "bends Si₃O₁₀ groups"}, {"frequency_cm-1": 361, "symmetry": "Ag", "relative_intensity": null, "raman_active": true, "kinetic_energy": "O 86%", "motion": "bends Si₃O₁₀ groups"}, {"frequency_cm-1": 367, "symmetry": "Bu (⊥ b)", "relative_intensity": 8, "raman_active": false, "kinetic_energy": "O 86%", "motion": "bends Si₃O₁₀ groups"}, {"frequency_cm-1": 372, "symmetry": "Au (∥ b)", "relative_intensity": 2, "raman_active": false, "kinetic_energy": "O 86%", "motion": "bends Si₃O₁₀ groups"}, {"frequency_cm-1": 376, "symmetry": "Ag", "relative_intensity": null, "raman_active": true, "kinetic_energy": "O 91%", "motion": "bends Si₃O₁₀ groups"}, {"frequency_cm-1": 391, "symmetry": "Bg", "relative_intensity": null, "raman_active": true, "kinetic_energy": "O 85%", "motion": "bends Si₃O₁₀ groups"}, {"frequency_cm-1": 403, "symmetry": "Bg", "relative_intensity": null, "raman_active": true, "kinetic_energy": "O 95%", "motion": "bends Si₃O₁₀ groups"}, {"frequency_cm-1": 407, "symmetry": "Au (∥ b)", "relative_intensity": 5, "raman_active": false, "kinetic_energy": "O 95%", "motion": "bends Si₃O₁₀ groups"}, {"frequency_cm-1": 415, "symmetry": "Ag", "relative_intensity": null, "raman_active": true, "kinetic_energy": "O 81%, Si 15%", "motion": "bends Si₃O₁₀ groups"}, {"frequency_cm-1": 438, "symmetry": "Bu (⊥ b)", "relative_intensity": 0, "raman_active": false, "kinetic_energy": "O 71%, Si 25%", "motion": "bends Si₃O₁₀ groups"}, {"frequency_cm-1": 454, "symmetry": "Au (∥ b)", "relative_intensity": 0, "raman_active": false, "kinetic_energy": "O 62%, Si 32%", "motion": "bends Si₃O₁₀ groups"}, {"frequency_cm-1": 461, "symmetry": "Bg", "relative_intensity": null, "raman_active": true, "kinetic_energy": "O 80%, Si 18%", "motion": "bends Si₃O₁₀ groups"}, {"frequency_cm-1": 461, "symmetry": "Bu (⊥ b)", "relative_intensity": 2, "raman_active": false, "kinetic_energy": "O 72%, Si 24%", "motion": "bends Si₃O₁₀ groups"}, {"frequency_cm-1": 468, "symmetry": "Ag", "relative_intensity": null, "raman_active": true, "kinetic_energy": "O 69%, Si 28%", "motion": "bends Si₃O₁₀ groups"}, {"frequency_cm-1": 473, "symmetry": "Au (∥ b)", "relative_intensity": 33, "raman_active": false, "kinetic_energy": "O 71%, Si 27%", "motion": "bends Si₃O₁₀ groups"}, {"frequency_cm-1": 480, "symmetry": "Ag", "relative_intensity": null, "raman_active": true, "kinetic_energy": "O 69%, Si 27%", "motion": "bends Si₃O₁₀ groups"}, {"frequency_cm-1": 492, "symmetry": "Bg", "relative_intensity": null, "raman_active": true, "kinetic_energy": "O 70%, Si 27%", "motion": "bends Si₃O₁₀ groups"}, {"frequency_cm-1": 494, "symmetry": "Bu (⊥ b)", "relative_intensity": 23, "raman_active": false, "kinetic_energy": "O 73%, Si 26%", "motion": "bends Si₃O₁₀ groups"}, {"frequency_cm-1": 519, "symmetry": "Bu (⊥ b)", "relative_intensity": 15, "raman_active": false, "kinetic_energy": "O 77%, Si 21%", "motion": "bends Si₃O₁₀ groups"}, {"frequency_cm-1": 520, "symmetry": "Au (∥ b)", "relative_intensity": 23, "raman_active": false, "kinetic_energy": "O 75%, Si 23%", "motion": "bends Si₃O₁₀ groups"}, {"frequency_cm-1": 533, "symmetry": "Bg", "relative_intensity": null, "raman_active": true, "kinetic_energy": "O 79%, Si 19%", "motion": "bends Si₃O₁₀ groups"}, {"frequency_cm-1": 536, "symmetry": "Au (∥ b)", "relative_intensity": 2, "raman_active": false, "kinetic_energy": "O 92%", "motion": "bends Si₃O₁₀ groups"}, {"frequency_cm-1": 536, "symmetry": "Ag", "relative_intensity": null, "raman_active": true, "kinetic_energy": "O 73%, Si 24%", "motion": "bends Si₃O₁₀ groups"}, {"frequency_cm-1": 552, "symmetry": "Ag", "relative_intensity": null, "raman_active": true, "kinetic_energy": "O 79%, Si 21%", "motion": "bends Si₃O₁₀ groups"}, {"frequency_cm-1": 560, "symmetry": "Bg", "relative_intensity": null, "raman_active": true, "kinetic_energy": "O 82%", "motion": "bends Si₃O₁₀ groups"}, {"frequency_cm-1": 562, "symmetry": "Bu (⊥ b)", "relative_intensity": 9, "raman_active": false, "kinetic_energy": "O 81%, Si 16%", "motion": "bends Si₃O₁₀ groups"}, {"frequency_cm-1": 648, "symmetry": "Bu (⊥ b)", "relative_intensity": 19, "raman_active": false, "kinetic_energy": "O 55%, Si 45%", "motion": "stretches Si–O symmetrically"}, {"frequency_cm-1": 653, "symmetry": "Ag", "relative_intensity": null, "raman_active": true, "kinetic_energy": "O 52%, Si 48%", "motion": "stretches Si–O symmetrically"}, {"frequency_cm-1": 697, "symmetry": "Au (∥ b)", "relative_intensity": 2, "raman_active": false, "kinetic_energy": "Si 62%, O 38%", "motion": "stretches Si–O"}, {"frequency_cm-1": 704, "symmetry": "Bg", "relative_intensity": null, "raman_active": true, "kinetic_energy": "Si 61%, O 39%", "motion": "stretches Si–O"}, {"frequency_cm-1": 850, "symmetry": "Au (∥ b)", "relative_intensity": 13, "raman_active": false, "kinetic_energy": "O 73%, Si 27%", "motion": "stretches Si–O"}, {"frequency_cm-1": 855, "symmetry": "Bu (⊥ b)", "relative_intensity": 44, "raman_active": false, "kinetic_energy": "O 76%, Si 24%", "motion": "stretches Si–O"}, {"frequency_cm-1": 870, "symmetry": "Ag", "relative_intensity": null, "raman_active": true, "kinetic_energy": "O 86%", "motion": "stretches Si–O"}, {"frequency_cm-1": 883, "symmetry": "Bg", "relative_intensity": null, "raman_active": true, "kinetic_energy": "O 81%, Si 19%", "motion": "stretches Si–O"}, {"frequency_cm-1": 902, "symmetry": "Bu (⊥ b)", "relative_intensity": 100, "raman_active": false, "kinetic_energy": "O 67%, Si 33%", "motion": "stretches Si–O"}, {"frequency_cm-1": 907, "symmetry": "Au (∥ b)", "relative_intensity": 13, "raman_active": false, "kinetic_energy": "O 66%, Si 34%", "motion": "stretches Si–O antisymmetrically"}, {"frequency_cm-1": 916, "symmetry": "Ag", "relative_intensity": null, "raman_active": true, "kinetic_energy": "O 61%, Si 39%", "motion": "stretches Si–O antisymmetrically"}, {"frequency_cm-1": 919, "symmetry": "Bg", "relative_intensity": null, "raman_active": true, "kinetic_energy": "O 61%, Si 39%", "motion": "stretches Si–O antisymmetrically"}, {"frequency_cm-1": 940, "symmetry": "Bu (⊥ b)", "relative_intensity": 60, "raman_active": false, "kinetic_energy": "O 55%, Si 45%", "motion": "stretches Si–O antisymmetrically"}, {"frequency_cm-1": 941, "symmetry": "Ag", "relative_intensity": null, "raman_active": true, "kinetic_energy": "O 55%, Si 44%", "motion": "stretches Si–O antisymmetrically"}, {"frequency_cm-1": 964, "symmetry": "Bu (⊥ b)", "relative_intensity": 3, "raman_active": false, "kinetic_energy": "O 73%, Si 27%", "motion": "stretches Si–O"}, {"frequency_cm-1": 967, "symmetry": "Ag", "relative_intensity": null, "raman_active": true, "kinetic_energy": "O 72%, Si 28%", "motion": "stretches Si–O"}, {"frequency_cm-1": 974, "symmetry": "Bg", "relative_intensity": null, "raman_active": true, "kinetic_energy": "O 57%, Si 43%", "motion": "stretches Si–O antisymmetrically"}, {"frequency_cm-1": 978, "symmetry": "Ag", "relative_intensity": null, "raman_active": true, "kinetic_energy": "O 56%, Si 44%", "motion": "stretches Si–O antisymmetrically"}, {"frequency_cm-1": 978, "symmetry": "Au (∥ b)", "relative_intensity": 45, "raman_active": false, "kinetic_energy": "O 79%, Si 21%", "motion": "stretches Si–O antisymmetrically"}, {"frequency_cm-1": 994, "symmetry": "Bu (⊥ b)", "relative_intensity": 56, "raman_active": false, "kinetic_energy": "O 79%, Si 21%", "motion": "stretches Si–O"}, {"frequency_cm-1": 999, "symmetry": "Au (∥ b)", "relative_intensity": 41, "raman_active": false, "kinetic_energy": "O 58%, Si 42%", "motion": "stretches Si–O antisymmetrically"}, {"frequency_cm-1": 1002, "symmetry": "Ag", "relative_intensity": null, "raman_active": true, "kinetic_energy": "O 83%, Si 17%", "motion": "stretches Si–O"}, {"frequency_cm-1": 1007, "symmetry": "Bg", "relative_intensity": null, "raman_active": true, "kinetic_energy": "O 75%, Si 25%", "motion": "stretches Si–O antisymmetrically"}, {"frequency_cm-1": 1064, "symmetry": "Bu (⊥ b)", "relative_intensity": 8, "raman_active": false, "kinetic_energy": "O 60%, Si 40%", "motion": "stretches Si–O antisymmetrically"}]}, "ground_state": {"method": "r²SCAN", "program": "dft", "energy_above_hull_meV_per_atom": 0, "magnetic_order": "none"}, "notes_on_the_results": {"notes": ["The Born charges, as means over directions and each element's atoms, are 2.69 for Ba, 3.73 for Y, 3.28 for Si and −2.00 for O. A line's dipole needn't follow from the mean Born charges, since their principal values run from −2.92 to −1.33 for O."]}, "run_times": {"this_property": ["r²SCAN DFPT Γ-point phonons, permittivity and Born charges with their ground state (32 atoms, 24 k-points, further k-points of its own for the field's response): 87 s on 16 vCPUs (AMD EPYC)."]}}